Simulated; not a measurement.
{"what": "the F 1s, Hf 4f, Ga 2p and O 1s XPS lines at a defect", "defect": "a vacancy of O", "passivant": "F", "place": "1.4 Å into the amorphous InGa₃Zn₂O₈ from interface 1, amorphous InGa₃Zn₂O₈ under amorphous HfO₂", "stack": "amorphous HfO₂ on amorphous InGa₃Zn₂O₈", "series": ["XPS lines: F at the O vacancy of amorphous InGa₃Zn₂O₈ in a stack of amorphous HfO₂ on amorphous InGa₃Zn₂O₈, by its depth at interface 1, amorphous InGa₃Zn₂O₈ under amorphous HfO₂", "XPS lines: F, at the vacancy that O213 leaves in a stack of amorphous HfO₂ on amorphous InGa₃Zn₂O₈, and in stacks made from the same glass, by the channel's share of In among In and Ga"], "model": "The clean cell has 260 atoms and is 11.0 × 11.0 Å in the plane. It repeats 14 Å of amorphous InGa₃Zn₂O₈ and 12 Å of amorphous HfO₂, with no vacuum. The periodic stack has 14 Å of amorphous InGa₃Zn₂O₈ and 12 Å of amorphous HfO₂, with two abrupt interfaces and no hydrogen. Both glasses were melted and quenched together, with walls to keep their cations from mixing, on the learned potential NEP89, and then annealed on the learned potential PET-MAD, while a restraint kept the layers from polarising along the normal. This one was chosen from 8 that r²SCAN relaxed, by their energies, gaps, built-in fields and odd coordinations. It was quenched as InGaZnO₄, and Ga then replaced half of the In, evenly in depth and on the sites with fewer neighbours. r²SCAN aged it by keeping whichever of 601 local disturbances lowered it, and relaxed its atoms and its period at a fixed area. The glass rearranged on that replacement, with atoms moving by up to 2.3 Å, so a site may have other neighbours than in the InGaZnO₄ stack. It is one model of many possible local structures.", "method": "XPS binding energies by ΔSCF in VASP 6.6.1, with plane waves to 420 eV and PAW potentials, in the screened hybrid HSE06, the meta-GGA r²SCAN and the GGA PBEsol, each self-consistent. A binding energy is the total energy with one core electron taken from one atom, less the ground state's, with the atoms held. The valence electrons relax about the hole. The hole is spherical and has no spin, and the other core electrons are frozen, so there are no multiplets, spin–orbit splittings, satellites or widths. The structures were relaxed beforehand in our DFT code's HSE06. The runs have the one k-point (¼, ¼, ¼). The electron leaves the cell, and the hole's periodic images are removed by this study's own solution of Komsa and Pasquarello's model, with the layers' calculated optical permittivities. That leaves a lone hole at its nearest interface, with the thick layer on each side going on for ever, and with any layer of under 8.5 Å between them as it is. No layer has free carriers. The defect has the lowest form that a search found near its site, from starts that were built by rule or proposed by learned potentials. It's named as it was built, and its bonds show what it became. Only a few of the added and near atoms have a hole. Most near ones were picked for a bond to an added atom or for the largest change of their potential in our DFT code, so they aren't typical. Each charge has the spin that a search for lower electronic states found in our DFT code, and keeps it with the hole. Of the charges that stayed at the defect, those given are up to three that HSE06 has lowest as the Fermi level crosses the upper half of the gap of amorphous InGa₃Zn₂O₈, with the one at its top, and the neutral one of a bare O vacancy. None under −4 was tried, and those over +4 only for some impurities and added protons. The defect's own images are removed by that model too, with static permittivities, and its cell is lined up with the clean stack at the far atoms. The PAW files are F, Ga_d, Hf_sv_GW, In_d, O and Zn. VASP's warning from BRMIX comes once, as a charged cell's run starts from neutral atoms' densities, and is harmless there. Where mixing didn't settle, a run went on by direct minimisation, and any error from FEXCP is that first try's.", "known_errors": "Against measurements, this study's HSE06 values (r²SCAN's at metals) were off on average by 0.32 eV (28.4%) in 55 shifts of atoms at interfaces or defects (with the right sign in 50 of the 51 of 0.3 eV or more), 0.33 eV (12.1%) in 16 shifts between layers (with the right sign in 16 of the 16 of 0.3 eV or more) and 0.42 eV (42% of a typical shift of 1 eV) in 38 lines counted from another element's or from a metal's Fermi level. Our marks are 25% with nine right signs in ten for each of the first two groups, and 0.5 eV for the third. By those, the first misses. Without GeO₂'s values, whose miss led us to change Ge's PAW file, the first group was 0.29 eV (26.6%) off, and the first misses. 49 more measured values have no calculated one. A measured peak's assignment to a bonding is itself often inferred, and some were measured on another shell, as Ga's and Ge's 3d. Of the shifts in the first two groups, Ga's 6 were 0.39 eV (55%) off, too small; O's 12 were 0.50 eV (32.1%) off. As a test of the frozen core, HSE06's shifts between gas molecules were set against all-electron ΔSCF in PySCF: F 1s was, on average over 9 shifts, 0.05 eV (3%) off, mostly too large; Hf 4f was, on average over 3 shifts, 0.29 eV (21%) too large; Ga 2p was, on average over 2 shifts, 0.08 eV (5%) too large; O 1s was, on average over 15 shifts, 0.02 eV (1%) off. In r²SCAN, a cell of twice the area moved six shifts in three clean stacks by up to 0.04 eV (4% of a shift of 1 eV), and a 4 × 4 mesh of k-points by up to 0.01. A shift between two layers includes this model's interface dipole. Its error can only be judged from the band offsets, which have the functional's own error too. Over this study's defects the size checks average 0.02, 0.03 and 0.07 eV at charges 0, ±1 and ±2 (about 9, 3 and 6% of the initial-state changes), though far-reaching forms have none. At ±3 and ±4, where few have one, the correction for the defect's images averages 0.4 eV (25%). No higher charge has one, so those are the least sure. ", "notes": ["With the defect in charge +1, 21 bonds beyond the defect's own atoms have formed or broken, so the changes include a rearrangement of the stack."], "conventions": "A shift is positive where the binding energy is higher, and counts from a layer's mean line in the clean stack: Hf 4f and O 1s from that of the amorphous HfO₂ and Ga 2p and O 1s from that of the amorphous InGa₃Zn₂O₈. A mean line is that of the layer's regular inner atoms, with their mean initial state and the mean screening of up to three of them. A shift's initial-state part is that of the core's Kohn–Sham level in the ground state, and its final-state part is the rest, which comes from how the hole is screened. Where both layers have an element, each atom's shift counts from the layer in which it lies. No shift between the two layers is given, since this model's interface dipole is probably far from a real stack's. Each binding energy is calculated as a difference from the same line in a gas, and put on an absolute scale by the measured F 1s at 694.23 eV in HF (as given in Huang, J. Chem. Theory Comput., 20, 7990, 2024) and O 1s at 539.9 eV in H₂O (as given in Huang, J. Chem. Theory Comput., 20, 7990, 2024). A shift uses no measured value. The valence edge of amorphous InGa₃Zn₂O₈ is its bulk's, at the layer's middle in the clean stack, in each functional's own bands, and a crystal's includes spin–orbit coupling. Its distance from this cell's last filled level is our DFT code's, with r²SCAN's for PBEsol. A measurement from the Fermi level is higher by that level's height over the edge. An IAO charge is an atom's charge in our DFT code's intrinsic atomic orbitals, in HSE06, without the hole. Atoms keep their numbers in the clean stack. A depth counts from the plane that divides two layers, which an interface's own atoms can lie on either side of. Interface 1 is amorphous InGa₃Zn₂O₈ under amorphous HfO₂. Interface 2 is amorphous InGa₃Zn₂O₈ over amorphous HfO₂. Added atoms follow the last. A change is an atom's binding energy with the defect, less its own in the clean stack. Places in Å count from the defect's centre, with z across the layers. In the model of the images the defect is three Gaussian charges of either sign, at that centre and 4 Å above and below it, which add up to its own and are fitted to the far atoms' levels.", "mean_lines_of_the_clean_stack": [{"line": "Ga 2p", "layer": "amorphous InGa₃Zn₂O₈", "inner_atoms": 17, "of_which_a_hole_counts_in_the_mean": 3, "shift_eV": "the zero", "Ga 2p binding energy from the valence edge of amorphous InGa₃Zn₂O₈, less that of gaseous GaCl₃ from the vacuum, eV": {"HSE06": -11.01, "r²SCAN": -10.26, "PBEsol": -10.03}, "standard_deviation_of_their_initial_state_shifts_in_PBEsol_eV": 0.29, "slope_of_the_layer's_initial_state_shifts_along_z_in_PBEsol_eV_per_nm": 0.4, "part of the line that is screening by the other layers, in the continuum model, eV": -0.01}, {"line": "O 1s", "layer": "amorphous InGa₃Zn₂O₈", "inner_atoms": 45, "of_which_a_hole_counts_in_the_mean": 3, "shift_eV": "the zero", "O 1s binding energy from the valence edge of amorphous InGa₃Zn₂O₈, eV": {"HSE06": 528.02, "r²SCAN": 528.84, "PBEsol": 529.15}, "standard_deviation_of_their_initial_state_shifts_in_PBEsol_eV": 0.37, "slope_of_the_layer's_initial_state_shifts_along_z_in_PBEsol_eV_per_nm": 0.4, "part of the line that is screening by the other layers, in the continuum model, eV": -0.01}, {"line": "Hf 4f", "layer": "amorphous HfO₂", "inner_atoms": 20, "of_which_a_hole_counts_in_the_mean": 3, "shift_eV": "the zero", "Hf 4f binding energy on a scale that puts the mean O 1s line of the amorphous HfO₂ at 531 eV, less that of gaseous HfF₄ from the vacuum, eV": {"HSE06": -7.89, "r²SCAN": -7.83, "PBEsol": -7.97}, "standard_deviation_of_their_initial_state_shifts_in_PBEsol_eV": 0.17, "slope_of_the_layer's_initial_state_shifts_along_z_in_PBEsol_eV_per_nm": 0.06, "part of the line that is screening by the other layers, in the continuum model, eV": 0.01}, {"line": "O 1s", "layer": "amorphous HfO₂", "inner_atoms": 43, "of_which_a_hole_counts_in_the_mean": 3, "shift_eV": "the zero", "standard_deviation_of_their_initial_state_shifts_in_PBEsol_eV": 0.21, "slope_of_the_layer's_initial_state_shifts_along_z_in_PBEsol_eV_per_nm": 0.06, "part of the line that is screening by the other layers, in the continuum model, eV": 0.01}], "the_same_atoms_in_the_clean_stack": [{"atom": "Hf161", "place": "0.4 Å into the amorphous HfO₂ from interface 1", "bonds_angstrom": {"O72": 1.984, "O137": 2.109, "O229": 2.114, "O210": 2.173, "O213": 2.204, "O114": 2.266}, "iao_charge": 1.66, "Hf 4f shift, eV": {"HSE06": 0.69, "r²SCAN": 0.63, "PBEsol": 0.58}, "parts_of_PBEsol's_shift_eV": {"initial_state": 0.61, "final_state": -0.03}}, {"atom": "Ga21", "place": "2.0 Å into the amorphous InGa₃Zn₂O₈ from interface 1", "bonds_angstrom": {"O85": 1.812, "O197": 1.911, "O251": 1.94, "O213": 1.971, "O227": 2.027}, "iao_charge": 1.03, "Ga 2p shift, eV": {"HSE06": -0.52, "r²SCAN": -0.51, "PBEsol": -0.47}, "parts_of_PBEsol's_shift_eV": {"initial_state": -0.47, "final_state": 0.0}}, {"atom": "O197", "place": "3.5 Å into the amorphous InGa₃Zn₂O₈ from interface 1", "bonds_angstrom": {"Ga20": 1.889, "Ga21": 1.911, "Ga29": 1.971}, "bond_angles_degrees": [98, 117, 134], "iao_charge": -0.77, "O 1s shift, eV": {"HSE06": -0.02, "r²SCAN": -0.03, "PBEsol": -0.03}, "parts_of_PBEsol's_shift_eV": {"initial_state": -0.07, "final_state": 0.04}}], "with_the_defect": [{"charge": "+1", "net_spin_moment_mu_B": 0, "Fermi levels at which our DFT code's HSE06 has it lowest of the charges that stayed at the defect, in eV over the valence edge of amorphous InGa₃Zn₂O₈ where that layer comes nearest, in a gap of 2.86 eV": [0.0, 2.86], "place": "1.1 Å into the amorphous InGa₃Zn₂O₈ from interface 1", "new_bonds_angstrom": {"Ga2–O218": 2.04, "Ga33–O197": 1.87, "Zn41–O251": 2.06, "Zn42–O69": 2.02, "Zn48–O249": 2.29, "Zn60–O85": 1.9, "O64–Hf173": 2.34, "O136–Hf147": 2.38, "Hf161–F261": 1.99}, "broken_bonds_angstrom": {"Ga2–O91": 3.27, "Ga2–O195": 2.85, "Ga5–O249": 2.46, "Ga8–O211": 2.95, "Ga15–O218": 2.76, "Ga20–O197": 3.71, "Ga29–O251": 2.91, "In39–O181": 2.75, "Zn41–O85": 3.82, "Zn42–O112": 3.89, "Zn43–O69": 3.2, "Zn60–O82": 3.04, "O64–Hf180": 2.94}, "atoms_with_a_hole": [{"atom": "F261", "which": "added", "place": "1.1 Å into the amorphous InGa₃Zn₂O₈ from interface 1", "bonds_angstrom": {"Hf161": 1.987}, "iao_charge": -0.5, "F 1s binding energy from the valence edge of amorphous InGa₃Zn₂O₈, eV": {"HSE06": 681.69, "r²SCAN": 682.56, "PBEsol": 682.71}}, {"atom": "Hf161", "which": "bonded to the added F", "place": "0.6 Å into the amorphous HfO₂ from interface 1", "bonds_angstrom": {"O72": 1.941, "F261": 1.987, "O210": 2.05, "O229": 2.113, "O137": 2.168, "O114": 2.413}, "iao_charge": 1.61, "Hf 4f shift, eV": {"HSE06": 0.5, "r²SCAN": 0.45, "PBEsol": 0.41}, "parts_of_PBEsol's_shift_eV": {"initial_state": 0.3, "final_state": 0.11}, "change_eV": {"HSE06": -0.19, "r²SCAN": -0.18, "PBEsol": -0.18}, "parts_of_PBEsol's_change_eV": {"initial_state": -0.31, "final_state": 0.13}}, {"atom": "Ga21", "which": "2.8 Å from the defect's centre", "place": "2.0 Å into the amorphous InGa₃Zn₂O₈ from interface 1", "bonds_angstrom": {"O85": 1.764, "O197": 1.859, "O227": 1.873, "O251": 1.885}, "iao_charge": 1.09, "Ga 2p shift, eV": {"HSE06": -0.06, "r²SCAN": -0.06, "PBEsol": -0.02}, "parts_of_PBEsol's_shift_eV": {"initial_state": -0.03, "final_state": 0.01}, "change_eV": {"HSE06": 0.46, "r²SCAN": 0.45, "PBEsol": 0.45}, "parts_of_PBEsol's_change_eV": {"initial_state": 0.44, "final_state": 0.01}}, {"atom": "O197", "which": "2.9 Å from the defect's centre", "place": "3.3 Å into the amorphous InGa₃Zn₂O₈ from interface 1", "bonds_angstrom": {"Ga21": 1.859, "Ga33": 1.868, "Ga29": 1.868}, "bond_angles_degrees": [112, 116, 120], "iao_charge": -0.77, "O 1s shift, eV": {"HSE06": 0.99, "r²SCAN": 0.95, "PBEsol": 0.9}, "parts_of_PBEsol's_shift_eV": {"initial_state": 0.62, "final_state": 0.28}, "change_eV": {"HSE06": 1.01, "r²SCAN": 0.97, "PBEsol": 0.92}, "parts_of_PBEsol's_change_eV": {"initial_state": 0.7, "final_state": 0.22}}], "near_atoms_angstrom": {"F261": [0.0, 0.0, 0.0], "Hf161": [0.48, 0.94, 1.68], "O114": [1.88, 1.72, -0.13], "Ga33": [1.74, 0.77, -1.74], "O104": [-2.0, 0.53, -1.82], "Ga21": [1.25, -2.31, -0.9], "O229": [-0.85, -0.4, 2.63], "O251": [-0.57, -2.35, -1.4], "O85": [2.09, -1.94, 0.61], "O197": [1.62, -1.03, -2.2], "Ga19": [-2.06, -1.25, -1.83], "O72": [1.87, -0.16, 2.47], "O209": [0.56, 1.96, -2.46], "O210": [-1.06, 2.02, 2.48], "Zn41": [-1.55, -3.06, 0.26], "Zn51": [0.69, 3.27, -0.86], "Zn60": [3.28, -0.51, 0.97]}, "PBEsol's initial-state changes of the near atoms' lines, with no hole, eV": {"Hf161 4f": -0.31, "O114 1s": 0.63, "Ga33 2p": 0.36, "O104 1s": -0.21, "Ga21 2p": 0.44, "O229 1s": 0.16, "O251 1s": 0.17, "O85 1s": 0.44, "O197 1s": 0.7, "Ga19 2p": 0.38, "O72 1s": -0.3, "O209 1s": 0.25, "O210 1s": -0.01, "Zn41 2p": 0.75, "Zn51 2p": 0.3, "Zn60 2p": 0.1}}], "agreement_of_the_functionals_on_the_changes": {"margin": 0.1, "all methods": {"on_each_atom's_sign": {"agree": 3, "disagree": 0}, "on_each_pair's_order": {"agree": 3, "disagree": 0}}, "r²SCAN against HSE06": {"on_each_atom's_sign": {"agree": 3, "disagree": 0}, "on_each_pair's_order": {"agree": 3, "disagree": 0}, "mean_difference": -0.0133, "mean_absolute_difference_as_percent_of_the_mean_size": 3.6, "mean_absolute_difference_in_changes_between_atoms_as_percent_of_their_mean_size": 4.2}, "PBEsol against HSE06": {"on_each_atom's_sign": {"agree": 3, "disagree": 0}, "on_each_pair's_order": {"agree": 3, "disagree": 0}, "mean_difference": -0.03, "mean_absolute_difference_as_percent_of_the_mean_size": 6.6, "mean_absolute_difference_in_changes_between_atoms_as_percent_of_their_mean_size": 8.3}}, "median minutes for one hole on 32 CPUs, with each functional starting from the last one's orbitals": {"PBEsol": 8.8, "r²SCAN": 8.3, "HSE06": 93.3}, "run_times": ["single points of the ground state in VASP, in PBEsol, then r²SCAN, then HSE06, 2 runs (260 atoms): 7,856 to 9,254 s each on 32 vCPUs (AMD EPYC).", "single points with a core hole in VASP, in PBEsol, then r²SCAN, then HSE06, 19 runs (260 atoms): 4,574 to 9,858 s each on 32 vCPUs (AMD EPYC, Intel Xeon)."]}